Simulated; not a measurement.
{"formula": "Rb2U2HfTe6", "space_group": "C2/m", "property": "magnetic ground state among collinear orders", "method": {"name": "r²SCAN+rVV10", "program": "dft", "known_error": "On compounds of Ce, Yb and the actinides in our tests, it told rightly whether a magnet has a net moment or is an antiferromagnet in 29 of 41, and gave moments to 30 of 43 that have no magnetic order. Its competing phases and elements may have used any of our builds. Put on one zero, their energies agreed within 0.13 meV per atom in nine of ten, but about one magnetic run in fifty ended in another state."}, "notes": ["The moments are spins alone, and a site's is that within a sphere whose radius is about 0.4 of its atom's shortest bond.", "A label such as Te1 counts that element's sites, in the structure's order.", "The values with spin–orbit coupling rest on a further run, with no atom moved and the spins started along c. All the others leave it out. A small change in an actinide's spin doesn't show that the coupling matters little.", "The polarisation is averaged over about 0.1 eV.", "A partly filled 5f shell has several states in r²SCAN, and a calculation can end in one that is up to 0.1 eV per atom above the lowest, with another gap and another ranking of the magnetic orders. In our tests, r²SCAN's volumes for metals with moments on uranium ran from 4% too small to 7% too large.", "The moments on uranium are the spins alone, without the orbital moment, which opposes the spin and is usually as large or larger. The real moments on uranium, and their order, may be quite different, and in many such metals they vanish.", "r²SCAN+rVV10 can give a metal moments that are too large, or that the real one lacks, and can choose the wrong order."], "caution": "Some of these results are doubtful; see the notes after them.", "structure": {"cell": {"a": 7.626, "b": 13.116, "c": 9.021, "beta": 107.32}, "sites": [["Rb", "4g", 0, 0.1738, 0], ["U", "4h", 0, 0.3322, 0.5], ["Hf", "2c", 0, 0, 0.5], ["Te", "4i", 0.2415, 0, 0.3006], ["Te", "8j", 0.2286, 0.1539, 0.702]], "relaxed_in": "r²SCAN+rVV10", "starting_structure": "a calculated one from the Alexandria database"}, "values": {"magnetic_order": "ferromagnetic", "kind_of_order_is_decided_in_this_method": false, "net_moment_μB_per_formula_unit": 6.0, "magnetisation_T": 0.16, "site_moments_μB": {"U": 2.7, "Hf": 0.13, "Te1": -0.03, "Te2": -0.03}, "spin_polarisation_at_fermi_level_percent": 100, "whole_band_gap_of_the_insulating_spin_eV": 1.59, "with_spin_orbit": {"sizes_of_spin_moments_μB": {"U": 2.56, "Hf": 0.16}, "net_spin_moment_μB_per_formula_unit": 5.78}, "without_it_on_the_same_k_points": {"sizes_of_spin_moments_μB": {"U": 2.7, "Hf": 0.13}, "net_spin_moment_μB_per_formula_unit": 6.0}, "list_of_orders": [{"order": "spins opposed in half of the U–U pairs at 4.37 Å, none at 4.39 Å and half at 8.97 Å", "energy_meV_per_magnetic_atom": -2.0}, {"order": "spins opposed in 1/4 of the U–U pairs at 4.37 Å, half at 4.39 Å and 1/4 at 8.97 Å", "energy_meV_per_magnetic_atom": -1.0}, {"order": "parallel spins", "energy_meV_per_magnetic_atom": 0}, {"order": "spins opposed in none of the U–U pairs at 4.37 Å, none at 4.39 Å and all at 8.97 Å", "energy_meV_per_magnetic_atom": 0.0}, {"order": "spins opposed in all of the U–U pairs at 4.37 Å, none at 4.39 Å and all at 8.97 Å", "energy_meV_per_magnetic_atom": 18.0}]}, "ground_state": {"method": "r²SCAN+rVV10", "program": "dft", "energy_above_hull_meV_per_atom": 30}, "notes_on_the_results": {"notes": ["By their coarse meshes of k-points, the list's energies can be several meV off.", "The magnetic order is undecided, since an order that lay near or below parallel spins in rougher runs has no final run on this structure. The values are for the lowest that has one.", "This is the lowest state found from 12 collinear starts. The list's distances and energies, per U, are from rougher runs with fewer k-points, on the structure to which parallel spins first relaxed. With the two compared states relaxed and with the full k-points, the best other state lies 13.9 meV per U higher. The list leaves out further states, from +5.2 up.", "Parallel spins gain 15.6 meV per U by a distortion that changes the crystal's symmetry, to which an opposed order led. Much of that gain may come from another filling of the f orbitals, and not from the atoms' moves.", "Another order, which lay 1.0 meV per U below parallel spins in the rougher runs, has no final run on this state's structure. So their lead may be smaller.", "It is a half-metal, with its gap in the minority spin. DFT can miss strong correlation in the 5f bands of uranium, so the real states at the Fermi level may be quite different.", "The ground state's bands, in r²SCAN+rVV10, touch or overlap only slightly, and that functional can close a real gap.", "Spin–orbit coupling takes the ground state's density of states at the Fermi level from 0.05 to 0.13 per eV per atom."]}}